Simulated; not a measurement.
{"material": "Hf0.5Zr0.5O2 with Ge on 9.38% of the cation sites, stress-free", "series": ["Hf0.5Zr0.5O2 with 3 X on cation sites, in a cell of 32 formula units, stress-free: the element X changes", "Hf0.5Zr0.5O2 with n Ge on cation sites, in a cell of 32 formula units, stress-free: the number n changes", "Fluorite oxides with 3 Ge on cation sites, in a cell of 32 formula units, stress-free: the host changes"], "method": "Plane-wave PAW DFT in our DFT code, with static nuclei, in a neutral periodic cell of 32 formula units, Zr15Hf14Ge3O64. Structures were searched with the learned potential PET-MAD, which also proposed the steps, and relaxed on r²SCAN+rVV10's forces at the k-point (¼, ¼, ¼). Values in r²SCAN, PBEsol and LDA are each relaxed again in that functional, on its own lattice, and HSE06's are single points on the r²SCAN+rVV10 structures. Energies, gaps and charges are taken on four k-points that include Γ, after a search for lower electronic states, which also tries spin in the main method, and in the others if the gap is narrow. A gap is between the last filled and the first empty level there, a defect's included. The smooth cutoff is centred at 570 eV, or 510 eV in HSE06. The cell's edges are free and its angles held, but for the monoclinic phase's own. The polar phase's long axis is a, its polar and spacer layers alternate along b, and its polar axis is c. Space groups are those of the pure oxides. Each phase was tested for a plateau by relaxing its atoms further, towards 0.001 eV/Å, and then its cell if they moved, and any fall of over 0.5 meV per formula unit was kept. The cations are in one fixed quasi-random arrangement. Coordinations are Hoppe's effective ones, with their weighted bond lengths. The search for the tetragonal phase leans against forms in which Hf and Zr lose their eighth bond, and of two searches for a sevenfold phase, one that keeps it whole is preferred to one that half collapses. Two cells' levels are lined up by the mean electrostatic potential at their O atoms. There is no vibrational, surface or interface energy.", "known_errors": ["The checks against measurements give mean differences, for r²SCAN+rVV10 unless another method is named. Our marks were set beforehand. A value's is in brackets, and changes between compositions or stresses have to be within 50% of their size, with 80% going the right way.", "The polar phase's lattice constants, against measured ones of HfO2 with Ce, Y or Zr and of ZrO2: 0.6% off on 16 values (mark 1%). This met our marks.", "The HSE06 gap, against a film of Hf0.5Zr0.5O2: 6% too high on 1 value (mark 10%). This met our marks.", "The tetragonal phase's energy over the monoclinic's at 0 K, against the heats of that change in hot HfO2 and ZrO2: 28% too high on 2 values (mark 30%); the change is 98% off. This missed our marks.", "Whether the dopants with which one lab found a high remanent polarisation (Y, La, Sr, Ba, Nd, Sm and Er) favour polar over monoclinic HfO2, at 6.25%, more than those with a low one (Al, Ga, In, Mg, Co and Ni): 42 of 42 pairs go the right way. This met our marks. The order within either group wasn't tested.", "Which way HfO2's phases move with more Y, Sr, Ba, Mg or Ce, against experiment: 5 of 6 go the right way. This met our marks. The wrong one is Mg's.", "Other dopants weren't checked, nor the effects of vacancies or strain.", "VASP's r²SCAN+rVV10 differs by 6% on 23 energies (of 36 meV per formula unit on average).", "In undoped crystals, on 33 energies (of 47 meV per formula unit on average), the differences from the RPA are 6% for r²SCAN+rVV10, 33% for r²SCAN, 13% for PBEsol, 35% for LDA and 50% for HSE06.", "A doped cell's stress-free phases are searched twice, the second time harder. So a lower form may remain.", "Another quasi-random arrangement of the dopants changed 84 energies between phases by 24% on average, and 28 meV per formula unit at most."], "energy_over_the_polar_phase_meV_per_formula_unit": {"monoclinic (P2₁/c)": {"r²SCAN+rVV10": -28.8, "r²SCAN": -42.8, "PBEsol": -44.2, "LDA": -33.0, "HSE06": -55.2, "methods_agree_on_the_sign": "yes"}, "antipolar orthorhombic (Pbca)": {"r²SCAN+rVV10": 34.9, "r²SCAN": 43.5, "PBEsol": 32.9, "LDA": 27.5, "HSE06": 48.5, "methods_agree_on_the_sign": "yes"}, "tetragonal (P4₂/nmc)": {"r²SCAN+rVV10": -17.8, "r²SCAN": -15.6, "PBEsol": -12.4, "LDA": -26.8, "HSE06": -18.9, "methods_agree_on_the_sign": "yes"}}, "lowest_of_these": {"r²SCAN+rVV10": "monoclinic", "r²SCAN": "monoclinic", "PBEsol": "monoclinic", "LDA": "monoclinic", "HSE06": "monoclinic"}, "r²SCAN+rVV10_over_the_polar_phase_in_two_other_quasi_random_arrangements_searched_once_meV_per_formula_unit": [{"monoclinic": -41.3, "antipolar": 19.9, "tetragonal": -13.8}, {"monoclinic": -21.6, "antipolar": 33.7, "tetragonal": -26.5}], "changes": {"from": "Hf0.5Zr0.5O2, stress-free", "the monoclinic (P2₁/c) phase's energy over the polar phase's, in meV per formula unit": {"r²SCAN+rVV10": 10.1, "r²SCAN": 12.9, "PBEsol": 12.2, "LDA": 11.2, "HSE06": 10.4, "methods_agree_on_the_sign": "yes"}, "the antipolar orthorhombic (Pbca) phase's energy over the polar phase's, in meV per formula unit": {"r²SCAN+rVV10": 51.7, "r²SCAN": 56.5, "PBEsol": 46.9, "LDA": 43.4, "HSE06": 59.0, "methods_agree_on_the_sign": "yes"}, "the tetragonal (P4₂/nmc) phase's energy over the polar phase's, in meV per formula unit": {"r²SCAN+rVV10": -71.7, "r²SCAN": -72.0, "PBEsol": -62.9, "LDA": -66.0, "HSE06": -73.1, "methods_agree_on_the_sign": "yes"}, "the polar phase's gap, in eV": {"r²SCAN+rVV10": -0.1, "r²SCAN": -0.06, "PBEsol": -0.2, "LDA": -0.22, "HSE06": -0.09, "methods_agree_on_the_sign": "yes"}, "the polar phase's last filled and first empty levels, in eV": {"HSE06": [-0.01, -0.09]}}, "phases": {"polar orthorhombic (Pca2₁)": {"search": "PET-MAD relaxed 51 starts, of which 51 kept this phase, and r²SCAN+rVV10 refined 3.", "r²SCAN+rVV10": {"a_b_c_A": [5.29, 4.999, 5.049], "volume_per_cation_site_A3": 33.38, "by_element": {"Ge": {"coordination": 5.5, "bond_A": 1.909, "bader_charge_e": 2.53}, "Hf": {"coordination": 6.4, "bond_A": 2.115, "bader_charge_e": 2.73}, "Zr": {"coordination": 6.4, "bond_A": 2.133, "bader_charge_e": 2.69}, "O": {"coordination": 3.1, "bond_A": 2.096, "bader_charge_e": -1.35}}, "mean_anion_shifts_from_fluorite_A": {"tetragonal_along_a": 0.395, "polar_along_c": 0.212, "antipolar_along_c": 0.259}, "rms_shift_from_the_pure_phase_A": 0.19}, "r²SCAN": {"a_b_c_A": [5.318, 5.009, 5.062]}, "PBEsol": {"a_b_c_A": [5.278, 4.997, 5.043]}, "LDA": {"a_b_c_A": [5.221, 4.961, 5.003]}, "gap_eV": {"r²SCAN+rVV10": 4.48, "r²SCAN": 4.52, "PBEsol": 3.83, "LDA": 3.83, "HSE06": 5.63}}, "monoclinic (P2₁/c)": {"search": "PET-MAD relaxed 51 starts, of which 51 kept this phase, and r²SCAN+rVV10 refined 2.", "r²SCAN+rVV10": {"a_b_c_A": [5.349, 5.093, 5.108], "angles_deg": [90.0, 90.0, 98.4], "volume_per_cation_site_A3": 34.41, "by_element": {"Ge": {"coordination": 5.2, "bond_A": 1.896, "bader_charge_e": 2.52}, "Hf": {"coordination": 6.6, "bond_A": 2.12, "bader_charge_e": 2.72}, "Zr": {"coordination": 6.3, "bond_A": 2.121, "bader_charge_e": 2.68}, "O": {"coordination": 3.2, "bond_A": 2.094, "bader_charge_e": -1.34}}}, "r²SCAN": {"a_b_c_A": [5.365, 5.106, 5.121], "angles_deg": [90.0, 90.0, 98.5]}, "PBEsol": {"a_b_c_A": [5.332, 5.089, 5.121], "angles_deg": [90.0, 90.0, 98.8]}, "LDA": {"a_b_c_A": [5.28, 5.047, 5.087], "angles_deg": [90.0, 90.0, 98.8]}, "gap_eV": {"r²SCAN+rVV10": 4.26, "r²SCAN": 4.28, "PBEsol": 3.58, "LDA": 3.55, "HSE06": 5.39}, "last_filled_and_first_empty_levels'_shifts_from_the_polar_phase_eV": {"HSE06": [0.04, -0.2]}}, "antipolar orthorhombic (Pbca)": {"search": "PET-MAD relaxed 51 starts, of which 51 kept this phase, and r²SCAN+rVV10 refined 2.", "r²SCAN+rVV10": {"a_b_c_A": [5.207, 4.991, 5.056], "volume_per_cation_site_A3": 32.85, "by_element": {"Ge": {"coordination": 5.3, "bond_A": 1.911, "bader_charge_e": 2.5}, "Hf": {"coordination": 6.8, "bond_A": 2.131, "bader_charge_e": 2.73}, "Zr": {"coordination": 6.7, "bond_A": 2.144, "bader_charge_e": 2.69}, "O": {"coordination": 3.3, "bond_A": 2.108, "bader_charge_e": -1.34}}}, "r²SCAN": {"a_b_c_A": [5.217, 5.006, 5.071]}, "PBEsol": {"a_b_c_A": [5.203, 4.987, 5.05]}, "LDA": {"a_b_c_A": [5.163, 4.947, 5.006]}, "gap_eV": {"r²SCAN+rVV10": 3.89, "r²SCAN": 3.9, "PBEsol": 3.24, "LDA": 3.28, "HSE06": 5.03}, "last_filled_and_first_empty_levels'_shifts_from_the_polar_phase_eV": {"HSE06": [0.19, -0.41]}}, "tetragonal (P4₂/nmc)": {"search": "PET-MAD relaxed 59 starts, of which 59 kept this phase, and r²SCAN+rVV10 refined 4.", "r²SCAN+rVV10": {"a_b_c_A": [5.22, 5.044, 5.047], "volume_per_cation_site_A3": 33.22, "by_element": {"Ge": {"coordination": 4.0, "bond_A": 1.789, "bader_charge_e": 2.5}, "Hf": {"coordination": 6.4, "bond_A": 2.125, "bader_charge_e": 2.74}, "Zr": {"coordination": 6.4, "bond_A": 2.137, "bader_charge_e": 2.7}, "O": {"coordination": 2.9, "bond_A": 2.077, "bader_charge_e": -1.35}}, "rms_shift_from_the_pure_phase_A": 0.23, "share_of_Hf_and_Zr_with_eight_bonds_of_those_that_vacancies_allow": 0.72}, "r²SCAN": {"a_b_c_A": [5.247, 5.057, 5.057]}, "PBEsol": {"a_b_c_A": [5.195, 5.039, 5.044]}, "LDA": {"a_b_c_A": [5.057, 4.997, 5.046]}, "gap_eV": {"r²SCAN+rVV10": 4.71, "r²SCAN": 4.72, "PBEsol": 4.12, "LDA": 3.99, "HSE06": 5.88}, "last_filled_and_first_empty_levels'_shifts_from_the_polar_phase_eV": {"HSE06": [-0.05, 0.19]}}, "non-polar orthorhombic (Pbcn)": {"search": "PET-MAD relaxed 51 starts, of which 51 kept this phase, and r²SCAN+rVV10 refined 2.", "not_found": "In r²SCAN+rVV10 it relaxed to a structure nearer to the tetragonal phase. It ended 0.23 Å rms from the pure tetragonal phase, with 0 atoms over 0.7 Å from its sites, and 7% of the way to the polar phase. That end lies at -17.8 meV per formula unit from the polar phase."}}, "r²SCAN+rVV10_structure_of_the_polar_phase": {"cell_A": [[10.581, 0.0, 0.0], [0.0, 9.999, 0.0], [0.0, 0.0, 10.097]], "fractional_positions": {"Ge": "0.0307 0.9948 0.0081; 0.2143 0.5016 0.2598; 0.5317 0.4956 0.5116", "Hf": "0.0187 0.0113 0.4973; 0.9808 0.2364 0.7520; 0.0066 0.5052 0.5021; 0.9830 0.7477 0.2543; 0.2636 0.2490 0.5040; 0.2612 0.7336 0.4855; 0.4859 0.2600 0.2591; 0.4806 0.2435 0.7510; 0.5234 0.5118 0.9923; 0.4828 0.7365 0.2477; 0.7256 0.0099 0.7507; 0.7638 0.2421 0.9964; 0.7678 0.2378 0.4964; 0.7675 0.7502 0.0017", "Zr": "0.9869 0.2351 0.2408; 0.0175 0.5106 0.0014; 0.9880 0.7499 0.7525; 0.2423 0.0104 0.2501; 0.2355 0.0016 0.7537; 0.2662 0.2557 0.0099; 0.2313 0.5066 0.7426; 0.2715 0.7371 0.9950; 0.5054 0.0063 0.0040; 0.5115 0.0097 0.4951; 0.4832 0.7363 0.7344; 0.7327 0.0082 0.2423; 0.7358 0.5051 0.2533; 0.7421 0.5101 0.7493; 0.7623 0.7501 0.5056", "O": "0.1435 0.1402 0.1259; 0.1151 0.1477 0.3776; 0.1387 0.1444 0.6299; 0.0863 0.1203 0.8819; 0.0750 0.4056 0.1791; 0.1814 0.4131 0.4218; 0.0674 0.4024 0.6689; 0.1774 0.4041 0.9165; 0.1559 0.6279 0.1296; 0.0978 0.6360 0.3744; 0.1371 0.6428 0.6211; 0.1149 0.6449 0.8762; 0.0704 0.9064 0.1660; 0.1756 0.9017 0.4137; 0.0699 0.9086 0.6690; 0.1764 0.9048 0.9290; 0.3932 0.1282 0.1325; 0.3629 0.1209 0.3793; 0.3864 0.1050 0.6287; 0.3484 0.1183 0.8803; 0.3166 0.3703 0.1856; 0.4359 0.3605 0.4364; 0.3171 0.3414 0.6775; 0.4316 0.3489 0.9264; 0.4102 0.6304 0.0972; 0.3296 0.6187 0.3316; 0.3980 0.5998 0.5893; 0.3661 0.6057 0.8556; 0.3276 0.8593 0.1570; 0.4221 0.8462 0.4152; 0.3153 0.8350 0.6646; 0.4247 0.8531 0.9021; 0.6412 0.1438 0.1220; 0.6134 0.1466 0.3722; 0.6342 0.1461 0.6233; 0.5974 0.1383 0.8744; 0.5736 0.4086 0.1676; 0.6766 0.4057 0.4322; 0.5656 0.4109 0.6739; 0.6839 0.4067 0.9183; 0.6493 0.6446 0.1291; 0.5861 0.6204 0.3790; 0.6393 0.6347 0.6199; 0.6168 0.6499 0.8720; 0.5690 0.9049 0.1727; 0.6756 0.9052 0.4175; 0.5705 0.9015 0.6627; 0.6786 0.9112 0.9274; 0.9021 0.0997 0.0990; 0.8656 0.1062 0.3635; 0.8865 0.1068 0.6151; 0.8387 0.1309 0.8530; 0.8221 0.3389 0.1725; 0.9261 0.3453 0.4162; 0.8213 0.3470 0.6658; 0.9315 0.3495 0.9226; 0.8961 0.6104 0.1301; 0.8513 0.6144 0.3797; 0.8901 0.6125 0.6289; 0.8659 0.6184 0.8793; 0.8203 0.8431 0.1780; 0.9291 0.8475 0.4272; 0.8176 0.8450 0.6811; 0.9338 0.8642 0.9305"}}, "run_times": ["one phase's search with PET-MAD, and its r²SCAN+rVV10 relaxations in our DFT code, 15 runs (96 atoms): 175 to 403 s each on 4 vCPUs (AMD EPYC).", "one phase's search with PET-MAD, and its r²SCAN+rVV10 relaxations in our DFT code, 5 runs (96 atoms): 189 to 710 s each on 8 vCPUs (AMD EPYC).", "tighter r²SCAN+rVV10 relaxations of the phases in our DFT code, 12 runs (96 atoms): 56 to 186 s each on 8 vCPUs (AMD EPYC, Intel Xeon).", "r²SCAN+rVV10 single points in our DFT code, with a search for lower electronic states and Bader charges (96 atoms): 1,131 s on 8 vCPUs (AMD EPYC).", "the phases, bands and saddle relaxed again in r²SCAN, in our DFT code, with steps from PET-MAD (96 atoms): 2,182 s on 4 vCPUs (AMD EPYC).", "tighter r²SCAN relaxations of the phases in our DFT code (96 atoms): 234 s on 8 vCPUs (AMD EPYC).", "r²SCAN single points in our DFT code, with a search for lower electronic states (96 atoms): 421 s on 8 vCPUs (AMD EPYC).", "the phases, bands and saddle relaxed again in PBEsol, in our DFT code, with steps from PET-MAD (96 atoms): 1,590 s on 4 vCPUs (AMD EPYC).", "tighter PBEsol relaxations of the phases in our DFT code (96 atoms): 1,326 s on 8 vCPUs (Intel Xeon).", "PBEsol single points in our DFT code, with a search for lower electronic states (96 atoms): 135 s on 8 vCPUs (AMD EPYC).", "the phases, bands and saddle relaxed again in LDA, in our DFT code, with steps from PET-MAD (96 atoms): 2,284 s on 4 vCPUs (AMD EPYC).", "tighter LDA relaxations of the phases in our DFT code (96 atoms): 436 s on 8 vCPUs (Intel Xeon).", "LDA single points in our DFT code, with a search for lower electronic states (96 atoms): 105 s on 8 vCPUs (AMD EPYC).", "HSE06 single points in our DFT code, with a search for lower electronic states (96 atoms): 65 s on one H200.", "r²SCAN+rVV10 single points in our DFT code, with a search for lower electronic states, 2 runs (96 atoms): 146 to 159 s each on 8 vCPUs (AMD EPYC).", "r²SCAN+rVV10 single points in our DFT code, with a search for lower electronic states (96 atoms): 172 s on 16 vCPUs (Intel Xeon).", "HSE06 single points in our DFT code, with a search for lower electronic states, 2 runs (96 atoms): 14 to 109 s each on one H100."]}